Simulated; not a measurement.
{"formula": "Ti3O3N2", "space_group": "Cm", "property": "large polarons", "method": {"name": "r²SCAN, by Fröhlich's model and Feynman's solution of it, from the band masses, the Born charges and the vibrations at Γ", "program": "dft", "known_error": "In our tests on six simple semiconductors and halides, the electrons' coupling lay within 20% of the value that follows from measurements in five (listed by Devreese, arXiv:cond-mat/0004497) and was half of it in CuCl (whose measured phonon we took from memory), and holes, edges of d or f bands and compounds of Pb, Bi or Po weren't tested."}, "notes": ["Masses are in electron masses, at the polar phonons' energy from each band edge, and α is the Fröhlich coupling. The model leaves out short-range forces, which can trap a carrier whatever its α.", "Here k is in the reciprocal vectors of the cell that is given.", "The remaining notes are on the crystal's structure and ground state.", "The gap in r²SCAN is typically 20 to 30% too narrow, by our tests."], "values": {"electron_frohlich_coupling": 1.49, "electron_polaron_binding_meV": 135, "electron_polaron_mass_m_e": 1.6, "hole_frohlich_coupling": null, "hole_polaron_binding_meV": null, "hole_polaron_mass_m_e": null, "mean_longitudinal_polar_phonon_meV": 90}, "structure": {"cell": {"a": 9.694, "b": 3.821, "c": 9.836, "beta": 90.53}, "sites": [["Ti", "2a", 0, 0, 0], ["Ti", "2a", 0.0014, 0, 0.3748], ["Ti", "2a", 0.0543, 0, 0.6832], ["Ti", "2a", 0.6549, 0, 0.1916], ["Ti", "2a", 0.7138, 0, 0.4907], ["Ti", "2a", 0.7195, 0, 0.8739], ["O", "2a", 0.5389, 0, 0.0047], ["O", "2a", 0.6077, 0, 0.6855], ["O", "2a", 0.807, 0, 0.0492], ["O", "2a", 0.8089, 0, 0.3159], ["O", "2a", 0.8961, 0, 0.8117], ["O", "2a", 0.9017, 0, 0.5518], ["N", "2a", 0.0918, 0, 0.1791], ["N", "2a", 0.1591, 0, 0.8622], ["N", "2a", 0.1647, 0, 0.5137], ["N", "2a", 0.5487, 0, 0.3611]], "relaxed_in": "r²SCAN", "starting_structure": "a calculated one from the Alexandria database"}, "ground_state": {"method": "r²SCAN", "program": "dft", "energy_above_hull_meV_per_atom": 10, "magnetic_order": "none"}, "notes_on_the_results": {"notes": ["ε∞ is 7.88 and ε₀ is 39.3, and 1/ε∞ − 1/ε₀, as a mean over directions, is 0.101. The longitudinal polar modes that screen most lie between 67 and 106 meV.", "Electrons, at the zone-boundary point k = (1, 0, 0): the conductivity mass is 1.1, and α uses ⟨√m⟩² = 1.3. Summed over the polar modes, α is 1.49, and with a mean phonon of 89 meV the length √(ħ/2mω) is 5.7 Å. That is only a few atomic spacings, so the model's values are rough. The polaron is bound by 135 meV, and its mass is 1.6. With the band's anisotropy, the coupling adds to the polaron's mass, to first order, as α = 1.92 would in a round band. By direction and band, the masses run from about 0.45 to 7.0 or more, so one mass stands for them only roughly.", "Holes, at Γ: the conductivity mass is 2.1, and α uses ⟨√m⟩² = 1.8. Summed over the polar modes, α is 1.71, and with a mean phonon of 90 meV the length √(ħ/2mω) is 4.8 Å. The polaron is bound by 157 meV, and its mass is 3.1. With the band's anisotropy, the coupling adds to the polaron's mass, to first order, as α = 2.03 would in a round band. By direction and band, the masses run from about 0.94 to 7.4 or more, so one mass stands for them only roughly. So heavy a carrier, with so short a length, may really be a small polaron, which this model doesn't describe. The conductivity mass and the polaron's mass are unsure, since they depend on how the band is interpolated and averaged between the calculated directions. The band is no ellipsoid, and by a rough estimate its warping could change the polaron's mass by a tenth to a fifth. None of these numbers for the holes counts as a value, since in some directions their band turns back short of the energy at which its mass is fitted, so that the fitted masses jump from one direction to the next, and since in r²SCAN another valley at a point near k = (0, 0.21, 0), or a flat stretch of the band, lies within 0.05 eV of their edge, and the model leaves that out.", "Each band within 0.12 eV of an edge is calculated out to 0.4 Å⁻¹ from it, and interpolated smoothly between the calculated directions. The conductivity mass is from the carriers' mean squared speed in those bands, by Boltzmann's weights. Their kT is set to two fifths of the phonons' energy, so that a parabolic band's current would be carried at that energy.", "For the coupling and the range of masses, a band is taken as a parabola in each direction, which understates α and the polaron's mass where it flattens further out. Where it doesn't reach the phonons' energy, the parabola is fitted where it comes nearest to that, and is rough. In the coupling, a split-off band counts by its Boltzmann factor at 300 K, or is left out if it's over 0.04 eV away and flat in some direction. A polaron's mass is the conductivity mass times the factor that Feynman's whole solution gives for the ellipsoid that best fits its band."]}, "run_times": {"this_property": ["r²SCAN DFPT Γ-point phonons, permittivity and Born charges with their ground state (16 atoms, 80 k-points, further k-points of its own for the field's response): 59 s on 16 vCPUs (AMD EPYC).", "r²SCAN single point with band energies, 2 runs (16 atoms, 48 k-points, bands at 105 k-points): 11 to 15 s each on 16 vCPUs (AMD EPYC).", "r²SCAN single point with band energies, 3 runs (16 atoms, 48 k-points): from 13 s to 17 s (both of those: bands at 15 k-points) on 4 vCPUs (Intel Xeon), summing to 44 s.", "Together these used 26 vCPU-minutes."]}}